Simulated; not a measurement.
{"formula": "Y7ScO12", "space_group": "C2/c", "property": "core-level binding energy in X-ray photoemission", "of": {"line": "O 1s"}, "method": {"name": "HSE06 without the valence electrons' spin–orbit coupling, with a core electron taken out of one atom in a supercell of 40 atoms, and the valence electrons relaxed (ΔSCF)", "program": "dft", "known_error": "In our tests without moments, this calculation in HSE06 missed 25 measured lines of B to Ti by 0.45 eV on average, mostly on the low side."}, "notes": ["The hole leaves the supercell charged. The DFT code adds 0.65 eV for its periodic images, with the electrons' permittivity of 3.8 that it gives in r²SCAN.", "Counted from the valence band's top, an energy tells as much of that top as of the atom's charge, and a spectrum that is counted from the Fermi level would lie higher.", "The sites of O are numbered as the structure lists them, and a value without a site is the mean over its atoms.", "The energies are the calculation's own, with no measured line to set their scale. In the supercell, the DFT code's search for a lower state of the electrons was off. Satellites, vibrations and surfaces are left out.", "The remaining notes are on the crystal's structure and ground state.", "The gap in r²SCAN is typically 20 to 30% too narrow, by our tests."], "values": {"binding_energy_from_the_valence_band_top_eV": 526.0, "binding_energy_from_the_valence_band_top_by_site_eV": {"O1": 525.98, "O2": 526.02, "O3": 525.94, "O4": 526.05, "O5": 525.98, "O6": 526.01}, "counted_from": "the valence band's top"}, "structure": {"cell": {"a": 14.833, "b": 10.518, "c": 10.51, "beta": 134.84}, "sites": [["Y", "4a", 0, 0, 0], ["Y", "4e", 0, 0.2203, 0.25], ["Y", "4e", 0, 0.7117, 0.25], ["Y", "8f", 0.216, 0.2514, 0.7176], ["Y", "8f", 0.2461, 0.4981, 0.5302], ["Sc", "4b", 0, 0.5, 0], ["O", "8f", 0.0903, 0.3738, 0.4571], ["O", "8f", 0.1003, 0.1314, 0.7436], ["O", "8f", 0.1262, 0.364, 0.0338], ["O", "8f", 0.1314, 0.1403, 0.2296], ["O", "8f", 0.1356, 0.41, 0.7628], ["O", "8f", 0.1408, 0.1008, 0.5104]], "relaxed_in": "r²SCAN", "starting_structure": "an ordered model of a disordered alloy, made by putting other elements into a structure from the Materials Project or the Crystallography Open Database and relaxing it with the learned potential PET-OMat"}, "ground_state": {"method": "r²SCAN", "program": "dft", "energy_above_hull_meV_per_atom": 14, "magnetic_order": "none"}, "notes_on_the_results": {"notes": ["The same calculation in plain r²SCAN gives a mean of 527.42 eV. Part of that difference is the core's own, and alike in all of the element's crystals."]}, "run_times": {"this_property": ["HSE06 single point (40 atoms, 2×2×2 k-mesh): 29 s on 16 vCPUs (AMD EPYC).", "r²SCAN DFPT permittivity and Born charges with their ground state (40 atoms, 24 k-points, further k-points of its own for the field's response): 37 s on 16 vCPUs (AMD EPYC).", "pydefect, image-charge correction: 2 s on 4 vCPUs (AMD EPYC).", "HSE06 ΔSCF core-level binding energy from a ground state and a spin-polarised core-hole run, 6 runs (40 atoms, 2×2×2 k-mesh): 14 to 21 min each on 16 vCPUs (AMD EPYC), summing to 98 min.", "r²SCAN single point (40 atoms, 2×2×2 k-mesh): 17 s on 4 vCPUs (AMD EPYC).", "r²SCAN ΔSCF core-level binding energy from a ground state and a spin-polarised core-hole run, 6 runs (40 atoms, 2×2×2 k-mesh): 26 to 50 s each on 16 vCPUs (AMD EPYC), summing to 3.4 min.", "Together these used 27 vCPU-hours."]}}